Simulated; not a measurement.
{"formula": "KSrSmBr6", "space_group": "P-31c", "property": "relaxed structure and formation energy", "method": {"name": "r²SCAN+rVV10", "program": "our DFT code"}, "notes": ["A learned potential took the relaxation's first steps, and DFT finished it. No distortion of lower symmetry was looked for, except any that an order of spins or orbitals brings, so the crystal may be unstable against one.", "The hull is built from a list of measured and predicted phases of these elements, in the same method. Most of those were relaxed by a learned potential and then loosely by DFT, which in a few left the potential's cell as it was.", "Our list of phases has no other structure of this formula, so none was compared.", "Sm is calculated as trivalent, with its 4f electrons held in the core, so their moment and levels are left out. Its PAW file is pslibrary's, regenerated with an added f projector that was set by agreement with VASP.", "Holding 4f in the core leaves false steps in formation energy from one lanthanide to the next. The energy above the hull mostly cancels these steps. A frozen 4f shell overstates the lanthanides' contraction. In our r²SCAN tests against measured cells, insulators' volumes were typically 2% too large with Pr or Nd and 1 to 2% too small with Dy to Tm, against 0.5% too large with Y, La or Lu. Sm's empty 4f level may really lie below the conduction band, and narrow the gap.", "The gap in r²SCAN+rVV10 is usually too narrow, unless a real 4f level lies inside it."], "structure": {"cell": {"a": 7.643, "c": 13.356}, "sites": [["K", "2b", 0, 0, 0], ["Sr", "2c", "1/3", "2/3", 0.25], ["Sm", "2d", "2/3", "1/3", 0.25], ["Br", "12i", 0.018, 0.3713, 0.6273]], "relaxed_in": "r²SCAN+rVV10", "before_relaxation": {"source": "a calculated one from the Alexandria database", "space_group": "P-31c", "cell": {"a": 7.764, "c": 14.102}, "sites": [["K", "2b", 0, 0, 0], ["Sr", "2c", "1/3", "2/3", 0.25], ["Sm", "2d", "2/3", "1/3", 0.25], ["Br", "12i", 0.019, 0.3736, 0.6332]]}}, "values": {"formation_energy_eV_per_atom": -2.181, "energy_above_hull_meV_per_atom": 52, "band_gap_eV": 4.76, "gap_is_direct": false, "least_direct_gap_eV": 4.84, "density_g_per_cm3": 3.72, "volume_Å3_per_atom": 37.54, "magnetic_order_without_4f_moments": "none", "dimensions_of_bonding": 3, "is_polar": false, "nearest_neighbours_Å": {"Sm–Br": 2.86, "Sr–Br": 3.03, "K–Br": 3.25}, "neighbours": {"K": "6 Br at 3.25 Å [KBr₆ octahedron, angles 85 to 95°]", "Sr": "6 Br at 3.03 Å [SrBr₆ octahedron, angles 80 to 94°]", "Sm": "6 Br at 2.86 Å [SmBr₆ octahedron, angles 86 to 94°]", "Br": "1 Sm at 2.86 Å, 1 Sr at 3.03 Å and 1 K at 3.25 Å"}, "lowest_mixture_of_other_formulas": [{"formula": "K2SmBr5", "space_group": "Pnma", "share_of_atoms": 0.444, "formation_energy_eV_per_atom": -2.124, "structure_is_from": "the Materials Project"}, {"formula": "SrBr2", "space_group": "P4/n", "share_of_atoms": 0.333, "formation_energy_eV_per_atom": -2.424, "structure_is_from": "the Materials Project"}, {"formula": "SmBr3", "space_group": "Cmcm", "share_of_atoms": 0.222, "formation_energy_eV_per_atom": -2.167, "structure_is_from": "the Materials Project"}], "energy_above_that_mixture_meV_per_atom": 52}, "notes_on_the_results": {"notes": ["Through its 6 Br, Sr shares edges with 3 Sm. Through its 6 Br, Sm shares edges with 3 Sr. That count leaves out K.", "The formation energy is relative to bcc K, fcc Sr (ferromagnetic in r²SCAN+rVV10, unlike the real metal; the moments lower that metal by about 8 meV per Sr atom), rhombohedral Sm and solid Br₂.", "No moments survive from a start with parallel spins.", "The band gap is indirect, from Γ to M. The least direct gap lies at M."], "on_the_method": {"known_error": "On compounds with a large volume per atom in our tests, it missed measured formation enthalpies by 0.06 eV per atom and volumes by 1.7% on average. Its competing phases and elements may have used any of our builds. Put on one zero, their energies agreed within 0.13 meV per atom in nine of ten, but about one magnetic run in fifty ended in another state."}}, "run_times": {"relaxation_and_ground_state": ["The learned potential PET-OMat, first guess at the structure, which DFT may not use (18 atoms): 11 s on 4 vCPUs (AMD EPYC).", "Our DFT code, r²SCAN+rVV10 single point (18 atoms, 18 k-points, spin-polarised): 39 s on 4 vCPUs (Intel Xeon).", "Our DFT code, r²SCAN+rVV10 relaxation, 2 runs (18 atoms): 14 s (75 k-points, 2 steps) and 24 s (18 k-points, 6 steps) on 16 vCPUs (Intel Xeon).", "Our DFT code, r²SCAN+rVV10 single point with band energies, 2 runs (18 atoms, 18 k-points): 17 s (bands at 30 k-points) and 19 s (bands at 32 k-points) on 16 vCPUs (Intel Xeon).", "Together these used 23 vCPU-minutes."]}}